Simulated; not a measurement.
{"fragment": "CH3C(CH)OH", "formula": "C3H5O", "face": "NiAl(100)", "about": "Part of a network of reactions for the thermal atomic layer deposition of NiAl on itself. The slab was cut from the crystal at rev-vdW-DF2's lattice (a = 2.881 Å), and is 8.6 Å thick, with its lowest 57% of atoms held and Al outermost. In rev-vdW-DF2 its surface energy is 26% above that of the lowest face that was tried, (110), at chemical potentials midway between those of the film's equilibria with its two neighbouring solids. In rev-vdW-DF2's tests of this slab with Cl, CO and an adatom, a finer k-mesh than the energies' moved an energy of adsorption by up to 0.02 eV (1.4%), a wider cell (where the site was the same) by 0.007 eV (0.4%), and more held layers by 0.03 eV (1.9%), where the percentages are of those energies' mean size.", "method": "Plane-wave PAW DFT. rev-vdW-DF2 made the structures and vibrations, from starts that learned potentials proposed, and r²SCAN+rVV10, optB88-vdW and RPBE are single points on those structures. optB88-vdW is close kin to rev-vdW-DF2, so their agreement shows little, and RPBE has no dispersion, so it binds large fragments too weakly. A star marks what is adsorbed. Each fragment is alone in its cell on a clean face, where a film that grows is crowded and rough. Energies are electronic, with no zero-point energy unless they say so. The slab is Al48Ni36, with its lowest 48 atoms held, in a cell of 1.00 nm² by 27.5 Å, with a dipole correction. Its k-mesh is 2×2 shifted for structures and 3×3 shifted for energies, which are extrapolated from a Gaussian smearing of 0.2 eV. Each energy had a search for lower electronic states. rev-vdW-DF2's also tested for a magnet, and the other methods have spin only where it found one. Free molecules and solids were relaxed in rev-vdW-DF2 too, in cells and meshes of their own, and each method has one cutoff for them and the slab. Atoms count as bonded within 1.22 times the sum of their covalent radii plus 0.1 Å, and hollows of different stacking aren't told apart. Wavenumbers are with the slab held still, so by the reduced mass the stretch of a bond to one of its atoms is too low, by up to about half where that atom is much the lighter.", "search": "The learned potential PET-MAD relaxed 112 starts, which were made by docking it at random sites. It then tried 64 changes to the lowest. Another learned potential relaxed 144 more starts. DFT relaxed 2 of the proposed structures.", "known_errors": ["Against 9 binding energies of H, O and small molecules on Ru, Rh and Ir, derived from measurements, the mean absolute error was 0.33 eV (29% of the mean size) in rev-vdW-DF2, 0.49 (43%) in r²SCAN+rVV10, 0.33 (29%) in optB88-vdW and 0.29 (25%) in RPBE. In rev-vdW-DF2, all of them were too strong. RPBE's error is mostly that of NH₃ and two alkanes, which it binds too weakly or not at all. In rev-vdW-DF2, 7 differences between them of over 0.2 eV (0.61 on average) were 25% off, and 100% had the right sign. So rev-vdW-DF2 missed our pass mark (0.2 eV and 25%, with differences under 50% off and 85% right in sign). Trends between faces are barely tested. No measured case had a halogen, a precursor or a large ligand, or was on Mo or a compound.", "A random 75 early fragments were searched again, about three times as hard and from another seed. In rev-vdW-DF2 that found a state over 0.1 eV lower (3% of a mean formation energy) in 6 of them, by at most 0.8 eV. The larger ones among them had had about 50 to 65 starts on PET-MAD, where later ones have 112."], "first_starts_that_became_something_else_on_PET-MAD": {"CH3CCH* + OH*": 2}, "formation_energy_eV": {"reaction": "3 CH4(g) + H2O(g) → CH3C(CH)OH* + 4.5 H2(g)", "rev-vdW-DF2": 2.03, "r²SCAN+rVV10": 2.25, "optB88-vdW": 1.9, "RPBE": 3.11, "range": "1.21 eV, 52% of their mean size (0.35 eV without RPBE)", "signs": "agree"}, "in_rev-vdW-DF2": {"bonded": "C to 1 Al; O to 1 Al", "bonds_to_the_slab_Å": {"C1–Al(s)": [1.99], "O8–Al(s)": [1.95]}, "own_bonds_Å": {"C1–H2": 1.1, "C1–C3": 1.33, "C3–C4": 1.49, "C4–H5": 1.1, "C4–H6": 1.1, "C4–H7": 1.1, "C3–O8": 1.45, "O8–H9": 0.98}, "bader_charge_e": -0.91, "bader_charges_e": {"C1": -0.6, "H2": 0.02, "C3": 0.25, "C4": 0.03, "H5": 0.03, "H6": 0.02, "H7": 0.01, "O8": -1.26, "H9": 0.58}, "work_function_eV": {"clean": 4.22, "with_it": 3.4}, "largest_move_of_a_slab_atom_Å": 0.13, "structure_Å": "C1 0.00 0.00 2.09; H2 -0.72 0.46 2.78; C3 0.95 -0.69 2.72; C4 1.19 -0.95 4.17; H5 0.40 -0.48 4.76; H6 2.16 -0.54 4.49; H7 1.19 -2.03 4.39; O8 2.00 -1.30 1.92; H9 2.47 -2.01 2.40; Al(s) -0.25 0.23 0.13; Al(s) 2.16 -1.37 -0.02"}, "doubts": ["Some of these results are doubtful; see the notes after them."], "notes_on_the_results": {"doubts": ["In DFT 1 of its 2 starts didn't stay whole, and the lowest of those became CH3CCH* + OH*, so this minimum may be a high and short-lived one, whose energy is no guide to how strongly the face binds it."]}, "run_times": ["a search for a fragment's poses with the learned potential PET-MAD (93 atoms): 460 s on 16 vCPUs (Intel Xeon).", "relaxations with a learned potential, and not DFT (93 atoms): 20 s on one shared H100.", "rev-vdW-DF2 relaxation of a slab, 3 runs (84 to 93 atoms): 53 to 266 s each on 16 vCPUs (AMD EPYC, Intel Xeon).", "rev-vdW-DF2 single point on a slab, with a search for lower electronic states, 3 runs (84 to 93 atoms): 37 to 313 s each on 16 vCPUs (AMD EPYC, Intel Xeon).", "r²SCAN+rVV10 single point on a slab, with a search for lower electronic states, 2 runs (84 to 93 atoms): 130 to 315 s each on 16 vCPUs (AMD EPYC, Intel Xeon).", "optB88-vdW single point on a slab, with a search for lower electronic states, 2 runs (84 to 93 atoms): 73 to 185 s each on 16 vCPUs (Intel Xeon).", "RPBE single point on a slab, with a search for lower electronic states, 2 runs (84 to 93 atoms): 44 to 47 s each on 16 vCPUs (Intel Xeon).", "rev-vdW-DF2 force constants of an adsorbate by finite differences in the DFT code, 2 runs (93 atoms): 373 to 411 s each on 16 vCPUs (AMD EPYC, Intel Xeon)."]}